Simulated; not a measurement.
{"formula": "Sr4Fe3MoO12", "space_group": "Im-3m", "property": "effective masses", "method": {"name": "r²SCAN+U without spin–orbit coupling or phonons, as the bare bands' conductivity masses, averaged over each edge's carriers at 300 K", "program": "The DFT code and BoltzTraP2 26.3.1", "known_error": "We have no test on magnets, whose masses depend strongly on the functional and the U."}, "notes": ["The distance to the next band is the least at one k-point, among the states within 0.1 eV of the edge.", "The masses are averaged over magnetic domains.", "The moments are held in their order, which a real crystal may have lost at 300 K. Another order, even of nearly the same energy, can halve or double a heavy mass.", "The calculated cell is nearly 8 copies of a smaller one. That folds the bands, so the next band can be the same one, brought from another wavevector.", "These masses can depend strongly on the U, and with the same U two codes differed by a quarter in one of our tests. Real carriers in such a crystal may hop as small polarons, which are left out.", "The remaining notes are on the crystal's structure and ground state.", "In our tests on oxides, the gap in r²SCAN with a U missed measured ones by 0.5 eV on average, and was about as often too wide as too narrow.", "r²SCAN+U can choose the wrong magnetic order, or give one to a crystal that really has none."], "caution": "Some of these results are doubtful; see the notes after them.", "structure": {"cell": {"a": 7.845}, "sites": [["Sr", "8c", 0.25, 0.25, 0.25], ["Fe", "6b", 0, 0.5, 0.5], ["Mo", "2a", 0, 0, 0], ["O", "12d", 0.25, 0, 0.5], ["O", "12e", 0.2415, 0, 0]], "relaxed_in": "r²SCAN+U (U = 2.5 eV on Fe and 2.7 eV on Mo)", "starting_structure": "a calculated one from the Alexandria database"}, "values": {"electron_mass_mₑ": 0.53, "electron_density_of_states_mass_mₑ": 1.2, "effective_density_of_conduction_states_at_300_K_per_cm3": 3.4e+19, "distance_to_the_next_conduction_band_of_its_spin_eV": 1.16, "hole_mass_mₑ": 0.96, "hole_density_of_states_mass_mₑ": 3.3, "effective_density_of_valence_states_at_300_K_per_cm3": 1.5e+20, "distance_to_the_next_valence_band_of_its_spin_eV": 0.0}, "ground_state": {"method": "r²SCAN+U", "program": "dft", "energy_above_hull_meV_per_atom": 14, "magnetic_order": "antiferromagnetic"}, "notes_on_the_results": {"notes": ["The gap of these bands, 0.52 eV, is well under HSE06's, 1.32, but HSE06 can overstate the gaps of such compounds, so either may be the nearer.", "The real crystal may be a metal, without these band edges.", "The remaining notes are on the crystal's structure and ground state.", "Another structure of this formula, one from the Materials Project in space group P4/mmm, lies 6 meV per atom below the crystal.", "In its magnetic order, a distortion strains the crystal by up to 1.0% and shifts atoms by up to 0.05 Å, which is averaged out in the structure that is given."]}, "run_times": {"this_property": ["r²SCAN+U single point with band energies, 6 runs (40 atoms, 5×5×5 k-mesh, spin-polarised): from 34 s (bands at 20 k-points) to 3.4 min (bands at 253 k-points) on 16 vCPUs (AMD EPYC), summing to 15 min.", "BoltzTraP2, band interpolation and Boltzmann transport (40 atoms, 10 bands, 590 irreducible k-points): 7 s on 4 vCPUs (AMD EPYC).", "Together these used 4.0 vCPU-hours."]}}